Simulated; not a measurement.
{"property": "adsorption energy", "adsorbate": "NF3", "adsorbate_name": "nitrogen trifluoride", "adsorbate_formula": "F3N", "surface": "bare RuAl(110)", "series": ["Adsorption of fluorinating gases on bare RuAl(110), changing the gas", "Adsorption of the compounds MF3 on bare RuAl(110), changing the central atom M", "Adsorption of NF3 on bare silicides and aluminides, changing the compound"], "definition": "The energy of the slab with one adsorbate, less those of the relaxed clean slab and the free adsorbate, so that a negative one means binding. It has no zero-point, thermal or spin–orbit term.", "method": "Plane-wave PAW DFT, with a dipole correction and Gaussian smearing of 0.2 eV, extrapolated to none. r²SCAN+rVV10 relaxed the slabs at a cutoff of 570 eV with a shifted 2×2 mesh, and their energies are single points with a Γ-centred 3×3 mesh. rev-vdW-DF2 and vdW-DF2 each relaxed the lowest structure and its references again, with no search of its own (so a looser form may be lower in it) and with the slab scaled to its own lattice, at 510 eV (570 for vdW-DF2). The free adsorbate is in a box, at Γ with 0.01 eV of smearing. The DFT code's cutoffs are the middle of a smooth edge, and its single points have its search for lower electronic states. The slab's runs have no spin, though r²SCAN+rVV10 would lower the clean one's free energy at this smearing by 0.04 eV by making it magnetic, which is probably an artefact.", "slab": "The slab was cut from the bulk crystal, with 4 atomic layers. The lowest 2 are held at the bulk's places. Its cell has 32 Ru and 32 Al, and one adsorbate on one side, which is 1.00 per nm².", "search": "The learned potential PET-MAD with D3 and another learned potential proposed poses from 208 starts and 48 further moves. DFT took a few steps in 13 trials, and went on to relax 6. The search was for the whole molecule, and didn't look for its reactions, whose products may lie much lower. Starts were put in contact, so a barrier may lie between the gas and a structure here.", "known_errors": "Against 16 measured energies of NH₃ and small organic molecules on Cu, Ag, Au and Pt, r²SCAN+rVV10 failed our check. It missed them by 0.22 eV on average (31% of their mean), always binding too strongly, and changes between like cases by 0.22 eV (42%). The other methods' errors in the energies were 11% in rev-vdW-DF2, 34% in vdW-DF2 and 55% in RPBE (4 cases). None of those adsorbates had F. Against the RPA on its own structures, on Cu, Ru, Mo and TiN, r²SCAN+rVV10 bound molecules more strongly by 0.42 eV on average (44%, in 38 cases), and atoms and radicals by 0.45 eV (12%, in 17). rev-vdW-DF2 did so by 21% and 13%. In 70 random cases, two searches that were at least as thorough as this one differed by over 0.05 eV in five (by up to 1.2 eV, or about 50%), and in a sixth only one of them found a minimum with the molecule whole. So a lower structure is missed in a few per cent or more. In 25 cases, 1.3 to 2 times the area moved the energy by 0.02 eV on average (1%), and 0.19 at most. On ten metallic faces two more held layers moved CO's and O's energies by 0.06 eV on average (2%), and by 0.13 at most.", "adsorption_energy_eV": {"r²SCAN+rVV10": -0.71, "rev-vdW-DF2": null, "vdW-DF2": null}, "why_null": {"rev-vdW-DF2": "It didn't keep this form in that functional. It is split into F2N (bonded to the surface's Ru) and F (bonded to the surface's Ru). Within the adsorbate 1 F–N bond opened.", "vdW-DF2": "It didn't keep this form in that functional. It is split into N (bonded to the surface's Ru), 2 × F (bonded to the surface's Al) and F (bonded to the surface's Ru). Within the adsorbate 3 F–N bonds opened."}, "lower_product_from_another_start": {"about": "So in r²SCAN+rVV10 the whole adsorbate is at best metastable. The barrier to this wasn't calculated and may be high, and other products may lie lower.", "binding": "It is split into N (bonded to the surface's Al and Ru) and 3 × F (bonded to the surface's Al and Ru). Within the adsorbate 3 F–N bonds opened.", "energy_from_the_same_zero_eV": {"r²SCAN+rVV10": -10.45, "rev-vdW-DF2": -9.74, "vdW-DF2": -10.36}}, "log10_of_the_desorption_rate_per_s": {"about": "Only an estimate, which takes the binding energy for the barrier. Its prefactor of 1e16 per second is assumed, and could be off by two or three powers of ten. Each 0.1 eV of error in the energy is about another, and r²SCAN+rVV10 mostly binds too strongly, so the true rate is probably higher. A reaction may come first.", "150 °C": {"r²SCAN+rVV10": 8}, "300 °C": {"r²SCAN+rVV10": 10}}, "in_r²SCAN+rVV10": {"geometry": {"about": "A bond here is a distance within 0.4 Å of the sum of two covalent radii, or 0.3 Å with H.", "binding": "Its N is bonded to 1 Ru of the surface.", "bonds_to_the_surface": {"adsorbate N (which had bonds to 3 F) to surface Ru": {"ang": [2.01], "bond_index_ICOBI": [0.58]}}, "height_of_its_lowest_N_over_the_outermost_Al_and_Ru_ang": 2.18, "its_most_changed_bonds_free_and_adsorbed_ang": {"F–N": [[1.381, 1.451], [1.381, 1.422], [1.381, 1.421]]}, "angles_free_and_adsorbed_deg": {"at its bonded N": [[101.6, 101.6, 101.6], [98.4, 98.5, 99.1]]}, "largest_move_in_the_slab_but_for_H_ang": {"Ru": 0.17}, "shortest_distance_to_its_periodic_images_ang": 8.37}, "parts_of_the_energy_eV": {"straining_the_slab": 0.1, "straining_the_adsorbate": 0.15, "joining_the_two_in_those_shapes": -0.96}, "rVV10's_term_within_the_whole_eV": -0.22, "bader_charges_e": {"net_on_the_adsorbate's_atoms": -0.3, "at_its_closest_bonds_before_and_after": {"adsorbate N (which had bonds to 3 F)": [0.88, 0.61], "surface Ru": [-1.84, -1.5]}}, "dipole_of_the_free_adsorbate_debye": 0.22, "work_function_clean_and_covered_eV": [4.82, 4.98], "d_band_centre_of_the_clean_site_from_the_fermi_level_eV": {"Ru": -0.92}, "vibrations": {"about": "Harmonic and unscaled. The slab is fixed. Modes against the surface are rough, and those under 100 cm⁻¹ aren't listed.", "free_per_cm": [1048, 856, 853, 647, 484, 484], "adsorbed_per_cm": [686, 588, 562, 521, 421, 365, 226, 207, 160], "change_of_zero_point_energy_on_adsorption_eV": -0.03}, "structure": {"about": "In Å, from the slab's nearest atom, with z along the outward normal.", "cell_ang": [[11.907, 0.0, 0.0], [-5.954, 8.42, 0.0], [0.0, 0.0, 23.0]], "adsorbate": ["N -0.08 0.00 2.01", "F 0.48 1.09 2.73", "F -1.39 -0.03 2.65", "F 0.52 -1.07 2.73"], "nearest_atoms_of_the_slab": ["Ru 0.00 0.00 0.00", "Al 1.50 -2.10 -0.18", "Al 1.51 2.10 -0.19", "Ru -2.99 0.00 -0.19", "Al -1.48 -2.11 -0.19", "Al -1.48 2.11 -0.19", "Ru 3.01 0.00 -0.19", "Ru 0.02 4.22 -0.19", "Ru 0.01 -4.22 -0.19", "Al -1.47 0.00 -2.25"]}}, "orbital_levels_from_the_vacuum_eV": {"about": "An empty level within 1.2 eV of the vacuum is left out.", "r²SCAN+rVV10": {"free_adsorbate": {"highest_filled": -9.03}}}, "runs_below": "They are those on the slab with its adsorbate, and any that ran out of memory. The references' had like inputs, and are left out with their warnings. The first steps were stopped after six on purpose, which the DFT code can call a failure.", "run_times": ["relaxations with a learned potential, and not DFT (68 atoms): 25 s on one shared H100.", "search for poses with the learned potential PET-MAD-S 1.6.0 and D3 (68 atoms): 343 s on 16 vCPUs (Intel Xeon).", "r²SCAN+rVV10 first steps from several poses in the DFT code, 4 runs (68 atoms): 154 to 523 s each on 8 vCPUs (AMD EPYC, Intel Xeon).", "r²SCAN+rVV10 relaxation, 3 runs (68 atoms): 86 to 176 s each on 8 vCPUs (AMD EPYC).", "r²SCAN+rVV10 forces at displaced structures, for vibrations, in the DFT code (68 atoms): 632 s on 8 vCPUs (AMD EPYC).", "r²SCAN+rVV10 single point, 3 runs (68 atoms): 169 to 667 s each on 8 vCPUs (AMD EPYC, Intel Xeon).", "rev-vdW-DF2 relaxation, 2 runs (68 atoms): 99 to 589 s each on 8 vCPUs (Intel Xeon).", "rev-vdW-DF2 single point, 2 runs (68 atoms): 42 to 73 s each on 8 vCPUs (AMD EPYC, Intel Xeon).", "vdW-DF2 relaxation, 2 runs (68 atoms): 81 to 387 s each on 8 vCPUs (AMD EPYC, Intel Xeon).", "vdW-DF2 single point, 2 runs (68 atoms): 46 to 97 s each on 8 vCPUs (AMD EPYC, Intel Xeon)."]}